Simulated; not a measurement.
{"formula": "NiSbTe", "space_group": "Pmn2_1", "property": "plasma frequency and Fermi velocity", "method": {"name": "r²SCAN", "program": "The DFT code and BoltzTraP2 26.3.1", "known_error": "In our tests on 28 metals, its plasma frequencies missed the measured ones by 13% in the median and were mostly too high, most of all in the magnets Fe and FeSn, at 1.7 and 2.6 times the measured."}, "notes": ["BoltzTraP2 interpolated the bands from 672 irreducible k-points. The sums over the Fermi surface are at 300 K, without spin–orbit coupling. The plasma frequency is Drude's, unscreened. All electrons are taken to have one mean free path λ, which isn't calculated. Correlations that make electrons heavier are left out."], "structure": {"cell": {"a": 3.943, "b": 5.297, "c": 6.327}, "sites": [["Ni", "2a", 0, 0.2482, 0], ["Sb", "2a", 0, 0.0239, 0.3614], ["Te", "2a", 0, 0.4684, 0.6355]], "relaxed_in": "r²SCAN", "starting_structure": "a calculated one from the Alexandria database"}, "values": {"plasma_frequency_eV": 4.36, "rms_fermi_velocity_1e5_m_per_s": 5.23, "resistivity_times_mean_free_path_1e-16_ohm_m2": 14.5, "lowest_plasma_frequency_eV": 4.17, "highest_plasma_frequency_eV": 4.64, "resistivity_times_mean_free_path_along_best_axis_1e-16_ohm_m2": 12.8, "resistivity_times_mean_free_path_along_worst_axis_1e-16_ohm_m2": 15.7}, "ground_state": {"method": "r²SCAN", "program": "dft", "energy_above_hull_meV_per_atom": 23, "magnetic_order": "none"}, "notes_on_the_results": {"notes": ["The plasma frequency is 4.64 eV along c, 4.25 along b and 4.17 along a, with a root mean square of 4.36. On their own k-mesh, these sums have 0.58 states per eV and atom at the Fermi level.", "The resistivity times λ is 12.8 × 10⁻¹⁶ Ω m² along c, 15.4 along a and 15.7 along b, with a harmonic mean of 14.5."]}, "run_times": {"this_property": ["r²SCAN single point with band energies (6 atoms, 350 k-points, bands at 112 k-points): 29 s on 4 vCPUs (AMD EPYC).", "r²SCAN single point with band energies, 4 runs (6 atoms, 350 k-points): from 8 s (bands at 260 k-points) to 22 s (bands at 320 k-points) on 16 vCPUs (AMD EPYC), summing to 66 s.", "BoltzTraP2, band interpolation and Boltzmann transport, 3 runs (6 atoms, 5 bands): from 6 s (260 irreducible k-points) to 8 s (672 irreducible k-points) on 4 vCPUs (AMD EPYC), summing to 21 s.", "Together these used 21 vCPU-minutes."]}}